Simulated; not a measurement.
{"formula": "SrPd2In2", "space_group": "C2/m", "property": "relaxed structure and formation energy", "method": {"name": "r²SCAN", "program": "dft", "known_error": "On alloys and other crystals with few anions or none in our tests, it missed measured formation enthalpies by 0.05 eV per atom and volumes by 1.5% on average. Its competing phases and elements may have used any of our builds. Put on one zero, their energies agreed within 0.13 meV per atom in nine of ten, but about one magnetic run in fifty ended in another state."}, "notes": ["A learned potential took the relaxation's first steps, and DFT finished it. No distortion of lower symmetry was looked for, except any that an order of spins or orbitals brings, so the crystal may be unstable against one.", "The hull is built from a list of measured and predicted phases of these elements, in the same method. Most of those were relaxed by a learned potential and then loosely by DFT, which in a few left the potential's cell as it was.", "In our tests the cohesive energies of 22 transition metals missed by 0.4 eV per atom on average, and a compound carries its elements' errors in proportion.", "The states at the Fermi level are averaged over about 0.1 eV.", "The formation energy is relative to fcc Sr (ferromagnetic in r²SCAN, unlike the real metal; the moments lower that metal by about 8 meV per Sr atom), fcc Pd (ferromagnetic in r²SCAN, unlike the real metal; the moments lower that metal by about 10 meV per Pd atom) and tetragonal In."], "structure": {"cell": {"a": 6.676, "b": 7.176, "c": 5.702, "beta": 118.66}, "sites": [["Sr", "2a", 0, 0, 0], ["Pd", "4h", 0, 0.2054, 0.5], ["In", "4i", 0.3823, 0, 0.7022]], "relaxed_in": "r²SCAN", "before_relaxation": {"source": "a calculated one from the Alexandria database", "space_group": "C2/m", "cell": {"a": 6.823, "b": 7.14, "c": 5.816, "beta": 119.61}, "sites": [["Sr", "2a", 0, 0, 0], ["Pd", "4h", 0, 0.2049, 0.5], ["In", "4i", 0.3846, 0, 0.7052]]}}, "values": {"formation_energy_eV_per_atom": -0.654, "energy_above_hull_meV_per_atom": 56, "cohesive_energy_eV_per_atom": 3.61, "band_gap_eV": 0.0, "states_at_fermi_level_per_eV_per_atom": 0.46, "unenhanced_sommerfeld_coefficient_mJ_per_K2_per_mol_of_atoms": 1.08, "density_g_per_cm3": 7.34, "volume_Å3_per_atom": 23.97, "magnetic_order": "none", "dimensions_of_bonding": 3, "is_polar": false, "nearest_neighbours_Å": {"Pd–In": 2.68, "Sr–Pd": 3.21}, "neighbours": {"Sr": "8 Pd (4 at 3.21 and 4 at 3.82 Å) and 10 In at 3.57 to 3.89 Å", "Pd": "4 In (2 at 2.68 and 2 at 2.70 Å), 1 Pd at 2.95 Å and 4 Sr (2 at 3.21 and 2 at 3.82 Å) [2 more Pd at 3.40 Å]", "In": "4 Pd (2 at 2.68 and 2 at 2.70 Å), 1 In at 2.98 Å and 5 Sr at 3.57 to 3.89 Å [1 more In at 3.36 Å]"}, "lowest_mixture_of_other_formulas": [{"formula": "SrPd3In2", "space_group": "P6mm", "share_of_atoms": 0.6, "formation_energy_eV_per_atom": -0.719, "structure_is_from": "our own calculations"}, {"formula": "SrPdIn2", "space_group": "Cmcm", "share_of_atoms": 0.4, "formation_energy_eV_per_atom": -0.697, "structure_is_from": "the Materials Project"}], "energy_above_that_mixture_meV_per_atom": 56}, "notes_on_the_results": {"notes": ["Another structure of this formula, one from Alexandria in space group P4/nmm, lies 32 meV per atom below the crystal. That structure has a formation energy of −0.686 eV per atom and 23.5 Å³ per atom, and is listed with 10 atoms in its primitive cell. On its own mesh of k-points, that structure's gap is zero in r²SCAN.", "No lower state came from starting with parallel spins."]}, "run_times": {"relaxation_and_ground_state": ["The learned potential PET-MAD, first guess at the structure, which DFT may not use (5 atoms): 10 s on 4 vCPUs (AMD EPYC).", "r²SCAN single point, 5 runs (5 atoms): from 19 s (80 k-points, spin-polarised) to 48 s (800 k-points) on 4 vCPUs (Intel Xeon), summing to 2.4 min.", "r²SCAN relaxation (5 atoms, 336 k-points, 5 steps): 15 s on 16 vCPUs (Intel Xeon).", "r²SCAN single point with band energies (5 atoms, 360 k-points, bands at 532 k-points): 25 s on 16 vCPUs (Intel Xeon).", "Together these used 21 vCPU-minutes."]}}